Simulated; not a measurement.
{"formula": "NpH3CPO5", "space_group": "P-1", "property": "one free layer's structure and bands, and the energy to peel it off the crystal", "method": {"name": "r²SCAN+rVV10, with HSE06 for the gap that is marked so", "program": "dft", "known_error": "Layers with moments or a Hubbard U are all but untested against measurement, and in our tests of r²SCAN+rVV10 on others its exfoliation energies lay within the wide scatter of measurements for three crystals and 35% under the one measurement for a fourth, the gaps of 11 monolayers were on average a fifth narrower than tunnelling spectra give on a substrate (which itself narrows them), and the ionisation energies of three dichalcogenides were within 0.15 eV of the usual values on a substrate, so that with the narrow gaps their affinities came out 0.4 to 0.6 eV too large, while wide-gap BN's ionisation energy was 1.5 eV too small. Those tests were all without HSE06."}, "notes": ["X lies along the layer's a, and Y along its b.", "The f electrons may fill other orbitals in each run in HSE06 or with spin–orbit coupling, which isn't checked, so those gaps are less sure.", "The layer's other figures leave out spin–orbit coupling.", "The free layer keeps the order of spins that it has within the crystal, and no other was tried.", "The shortest contact between the crystal's layers is H–H.", "The layer was relaxed with about 14 Å of vacuum between its images, keeping its symmetry, and wasn't tested for distortions or unstable vibrations. Its cell is converged to about 0.3% by its stress, with any steps made between relaxations in fixed cells.", "The space group and the ground state are the bulk crystal's, as are the sizes of the errors in the later notes, though their warnings about the method hold for the layer too.", "The remaining notes are on the crystal's structure and ground state.", "A partly filled 5f shell has several states in r²SCAN, and a calculation can end in one that is up to 0.1 eV per atom above the lowest, with another gap and another ranking of the magnetic orders.", "The ground state's moments on neptunium are the spins alone, without the orbital moments that spin–orbit coupling brings. The real moments on neptunium, and their order, may be quite different, or they may vanish.", "r²SCAN puts the filled 5f levels of neptunium too high and the empty ones too low, so the real gap may be much wider than r²SCAN's, as it was by 1.5 to 2 eV in our tests of three dioxides.", "With spin–orbit coupling a gap in r²SCAN+rVV10 is usually too narrow, so it needn't be nearer the real one than the gap without.", "r²SCAN+rVV10 can choose the wrong magnetic order, or give one to a crystal that really has none."], "caution": "Some of these results are doubtful; see the notes after them.", "values": {"exfoliation_energy_meV_per_Å2": 9.1, "exfoliation_energy_meV_per_atom": 20, "layer_band_gap_eV": 1.08, "layer_gap_is_direct": null, "layer_least_direct_gap_eV": 1.08, "layer_least_direct_gap_at": "Γ", "layer_band_gap_hse06_eV": 3.66, "layer_band_gap_with_spin_orbit_eV": 0.77, "layer_ionisation_energy_eV": 6.75, "layer_electron_affinity_eV": 5.67, "layer_magnetic_order": "antiferromagnetic", "layer_thickness_between_outermost_nuclei_Å": 5.56, "layer_strain_when_freed_percent": {"least": -0.6, "greatest": 0.5}, "layer_spacing_in_the_crystal_Å": 6.08, "shortest_contact_between_layers_Å": 2.12}, "structure": {"free_layer": {"layer_group_in_its_standard_setting": "p2_1/m11", "cell": {"a": 6.662, "b": 7.063, "gamma": 90.0}, "columns": ["element", "x", "y", "height_Å", "moment_within_its_sphere_μB"], "atoms": [["Np", 0.6469, 0.75, -0.139, -0.76], ["Np", 0.3531, 0.25, 0.139, 0.76], ["H", 0.725, 0.25, -2.781, 0.0], ["H", 0.9542, 0.1244, -2.521, 0.0], ["H", 0.9542, 0.3755, -2.521, 0.0], ["H", 0.0458, 0.6244, 2.521, 0.0], ["H", 0.0458, 0.8756, 2.521, 0.0], ["H", 0.275, 0.75, 2.781, 0.0], ["C", 0.868, 0.25, -2.251, 0.0], ["C", 0.132, 0.75, 2.251, 0.0], ["P", 0.8205, 0.25, -0.503, 0.0], ["P", 0.1795, 0.75, 0.503, 0.0], ["O", 0.6252, 0.75, -1.876, 0.04], ["O", 0.3345, 0.25, -1.603, -0.04], ["O", 0.9854, 0.75, -0.295, 0.01], ["O", 0.685, 0.0799, -0.14, 0.01], ["O", 0.685, 0.4201, -0.14, 0.01], ["O", 0.315, 0.5799, 0.14, -0.01], ["O", 0.315, 0.9201, 0.14, -0.01], ["O", 0.0145, 0.25, 0.295, -0.01], ["O", 0.6655, 0.75, 1.603, 0.04], ["O", 0.3748, 0.25, 1.876, -0.04]], "relaxed_in": "r²SCAN+rVV10"}, "bulk_crystal": {"cell": {"a": 6.244, "b": 6.67, "c": 7.059, "alpha": 90.68, "beta": 100.65, "gamma": 97.5}, "sites": [["Np", "2i", 0.0222, 0.3541, 0.253], ["H", "2i", 0.4081, 0.0831, 0.6895], ["H", "2i", 0.4194, 0.1219, 0.9415], ["H", "2i", 0.4529, 0.3334, 0.7942], ["C", "2i", 0.3677, 0.1806, 0.7993], ["P", "2i", 0.0806, 0.1905, 0.7594], ["O", "2i", 0.014, 0.3168, 0.5809], ["O", "2i", 0.026, 0.32, 0.923], ["O", "2i", 0.0511, 0.0197, 0.2592], ["O", "2i", 0.2642, 0.7013, 0.7983], ["O", "2i", 0.308, 0.4112, 0.3048]], "relaxed_in": "r²SCAN+rVV10", "starting_structure": "a measured one from the Crystallography Open Database"}}, "ground_state": {"method": "r²SCAN+rVV10", "program": "dft", "energy_above_hull_meV_per_atom": 210, "magnetic_order": "antiferromagnetic"}, "notes_on_the_results": {"notes": ["The layer's gap comes out indirect, with its valence top at X and its conduction bottom at Γ, but by under 0.1 eV, too little for the method to settle.", "In HSE06, by the DFT code, at the same positions and without spin–orbit coupling, the layer's gap is 3.66 eV. The crystal's gap in HSE06 is 3.68 eV.", "In the DFT code's r²SCAN+rVV10, the layer's gap is 0.77 eV with spin–orbit coupling and 1.08 eV without. The run with the coupling was started with the spins along the layer's normal.", "The layer keeps about the crystal's gap, which suggests that its f electrons fill the same orbitals. If they don't, the exfoliation energy may be far off."]}, "run_times": {"this_property": ["r²SCAN+rVV10 single point, 10 runs (22 atoms, spin-polarised): from 59 s to 1.8 min (both of those: 16 k-points, cell with vacuum) on 16 vCPUs (AMD EPYC), summing to 14 min.", "r²SCAN+rVV10 relaxation in a fixed cell, 7 runs (22 atoms, spin-polarised): from 4.5 min (16 k-points, cell with vacuum, 7 steps) to 12 min (16 k-points, cell with vacuum, 12 steps) on 16 vCPUs (AMD EPYC), summing to 48 min.", "r²SCAN+rVV10 single point with band energies, 5 runs (22 atoms, spin-polarised, cell with vacuum): from 61 s (9 k-points, bands at 12 k-points) to 1.9 min (16 k-points, bands at 60 k-points) on 16 vCPUs (AMD EPYC), summing to 7.2 min.", "HSE06 single point with band energies, 2 runs (22 atoms, 9 k-points, bands at 2 k-points, spin-polarised, cell with vacuum): 4.7 to 6.0 min each on 32 vCPUs (AMD EPYC).", "HSE06 single point with band energies, 2 runs (22 atoms, 36 k-points, bands at 2 k-points, spin-polarised): 5.5 to 6.5 min each on 16 vCPUs (AMD EPYC).", "PBEsol+U single point, 4 runs (22 atoms, spin-polarised): from 16 s (12 k-points) to 51 s (4 k-points, cell with vacuum) on 4 vCPUs (AMD EPYC), summing to 2.2 min.", "PBEsol+U search for the lowest filling of the orbitals, 2 runs (22 atoms, spin-polarised, light settings): 89 s (12 k-points) and 2.2 min (4 k-points, cell with vacuum) on 4 vCPUs (AMD EPYC).", "r²SCAN+rVV10+SOC single point with band energies, 2 runs (22 atoms, 9 k-points, cell with vacuum): 4.2 min (bands at 12 k-points) and 6.3 min (with a search for the band edges over many further k-points) on 16 vCPUs (AMD EPYC).", "Together these used 30 vCPU-hours."]}}